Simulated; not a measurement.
{"formula": "PtO2N2", "space_group": "R-3m", "property": "self-trapping of a carrier as a small polaron", "of": {"carrier": "hole"}, "method": {"name": "r²SCAN+rVV10 supercell at one k-point, searched from several distortions in PBEsol, with the carrier's self-interaction avoided by taking its energy from an orbital of the distorted, neutral cell and its forces from a run with a twentieth of it", "program": "VASP 6.6.1, with our DFT code for the permittivities", "known_error": "In 34 cases in oxides and halides, of which only three were free holes, it agreed with measurement on whether a carrier traps itself."}, "notes": ["A starting distortion around a single atom was calculated for Pt and O, and for no other element. Much of the valence-band top lies on Pt.", "The values leave out spin–orbit coupling.", "The remaining notes are on the crystal's structure and ground state.", "In our tests on compounds of Rh, Ir, Pd, Pt or Au with oxygen or a halogen, the gap in r²SCAN+rVV10 was typically 30 to 50% narrower than HSE06's, which may itself be too wide."], "values": {"trapping_energy_eV": 0.0}, "structure": {"cell": {"a": 3.134, "c": 23.612}, "sites": [["Pt", "3a", 0, 0, 0], ["O", "6c", 0, 0, 0.2942], ["N", "6c", 0, 0, 0.4768]], "relaxed_in": "r²SCAN+rVV10", "starting_structure": "a calculated one from the Alexandria database"}, "ground_state": {"method": "r²SCAN+rVV10", "program": "our DFT code", "energy_above_hull_meV_per_atom": 73, "magnetic_order": "none"}, "notes_on_the_results": {"notes": ["The supercell has 65 atoms, and its images lie 10.2 Å apart. In that cell, at one mean-value k-point, away from Γ, VASP relaxed five starting distortions with PBEsol, in which none bound the hole, and then the likeliest of them with r²SCAN+rVV10. In r²SCAN+rVV10, at that k-point, the undistorted cell's highest filled orbital is 64% on Pt and 36% on O, counting only what lies within spheres about the atoms.", "No self-trapped hole was found. From the likeliest starting structure it spread too far to count as localised in both functionals, even when the forces that it exerts on the atoms were artificially increased. So the trapping energy is given as 0. A large polaron, wider than the cell, isn't ruled out."]}, "run_times": {"this_property": ["Our DFT code, r²SCAN single point, 2 runs (5 atoms): 5 s (169 k-points) and 7 s (722 k-points) on 4 vCPUs (AMD EPYC).", "Our DFT code, r²SCAN single point with band energies, 3 runs (5 atoms, 169 k-points): from 5 s (bands at 15 k-points) to 6 s (bands at 42 k-points) on 4 vCPUs (AMD EPYC), summing to 17 s.", "Our DFT code, r²SCAN DFPT Γ-point phonons, permittivity and Born charges with their ground state (5 atoms, 338 k-points, further k-points of its own for the field's response): 12 s on 16 vCPUs (AMD EPYC).", "pydefect, finite-size charge corrections, 2 runs: 3 s each on 4 vCPUs (AMD EPYC)."]}}